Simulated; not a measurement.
{"formula": "Na5GeP3", "space_group": "P2_1/c", "property": "elastic stiffness", "method": {"name": "r²SCAN, from the stresses under strains of about 1% with the atoms relaxed, at 0 K", "program": "dft", "known_error": "In our tests of r²SCAN on semiconductors and insulators without moments, the bulk modulus was typically 6% from the measured one (167 crystals), and the shear modulus 4%, mostly too high (57)."}, "notes": ["The constants are the independent ones, in Voigt's notation, with x along a and y in the plane of a and b.", "The first three moduli are a polycrystal's, as Hill's means of Reuss's and Voigt's bounds, and they give the sound speeds and the Debye temperature. The hydrostatic bulk modulus is a single crystal's, in the limit of zero pressure. The minimum conductivity is Cahill's estimate of what vibrations alone would carry in the same solid fully disordered, at high temperature, and isn't the crystal's.", "An elastically stable crystal can still have unstable vibrations.", "The remaining notes are on the crystal's structure and ground state.", "The gap in r²SCAN is typically 20 to 30% too narrow, by our tests."], "caution": "The crystal's structure or ground state is in some doubt; see the notes after the results.", "structure": {"cell": {"a": 8.023, "b": 7.326, "c": 15.357, "beta": 121.38}, "sites": [["Na", "4e", 0.0607, 0.0053, 0.2418], ["Na", "4e", 0.2519, 0.5323, 0.584], ["Na", "4e", 0.3338, 0.6498, 0.2583], ["Na", "4e", 0.3408, 0.1636, 0.9191], ["Na", "4e", 0.413, 0.0164, 0.5877], ["Ge", "4e", 0.0141, 0.1427, 0.5865], ["P", "4e", 0.0206, 0.1868, 0.4336], ["P", "4e", 0.2632, 0.7376, 0.4191], ["P", "4e", 0.3112, 0.2358, 0.7272]], "relaxed_in": "r²SCAN", "starting_structure": "a calculated one from the Materials Project"}, "values": {"bulk_modulus_GPa": 32.8, "shear_modulus_GPa": 18.3, "young_modulus_GPa": 46.3, "poisson_ratio": 0.26, "elastically_stable": true, "elastic_constants_GPa": {"C11": 62.2, "C12": 19.2, "C13": 26.3, "C22": 49.8, "C23": 21.3, "C33": 53.5, "C44": 19.0, "C55": 18.9, "C66": 23.9, "C15": 2.2, "C25": -1.2, "C35": -7.2, "C46": -0.8}, "density_g_per_cm3": 2.42, "hydrostatic_bulk_modulus_GPa": 32.5, "bulk_modulus_bounds_GPa": [32.5, 33.2], "shear_modulus_bounds_GPa": [17.7, 18.9], "universal_anisotropy_index": 0.38, "bulk_over_shear_modulus": 1.79, "young_moduli_along_x_y_z_GPa": [45.8, 39.7, 35.4], "linear_compressibilities_along_x_y_z_per_TPa": [7.6, 12.8, 10.4], "longitudinal_sound_speed_km_per_s": 4.87, "transverse_sound_speed_km_per_s": 2.75, "mean_sound_speed_km_per_s": 3.06, "debye_temperature_K": 328, "minimum_lattice_thermal_conductivity_W_per_m_K": 0.75}, "ground_state": {"method": "r²SCAN", "program": "dft", "energy_above_hull_meV_per_atom": 0, "magnetic_order": "none"}, "notes_on_the_results": {"notes": ["The remaining notes are on the crystal's structure and ground state.", "Learned potentials relaxed some other structures of this formula and put them higher, and DFT didn't calculate them, so one may still be lower."]}, "run_times": {"this_property": ["r²SCAN relaxation in a fixed cell for the elastic constants, 9 runs (36 atoms, 24 k-points): from 15 s to 64 s (both of those: 4 steps) on 16 vCPUs, summing to 5.1 min."]}}